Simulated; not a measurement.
{"formula": "BaYAuSe2S", "space_group": "Cmcm", "property": "spin–orbit splittings at the band edges", "method": {"name": "r²SCAN with spin–orbit coupling", "program": "dft", "known_error": "In our tests on 11 semiconductors with no atom heavier than tellurium, r²SCAN's split-off energies were typically 5% under the measured ones (in Carrier and Wei, arXiv:cond-mat/0403409), while its gaps are usually too narrow, and its spin splittings have had only one test against measurement (Sakano et al., arXiv:1205.3005)."}, "notes": ["The bands, and so the gap, were made self-consistent with spin–orbit coupling, with no atom moved.", "The crystal has an inversion, which with time reversal keeps every level twofold, so no band's spins are split.", "Coordinates of k are in the reciprocal axes of the conventional cell.", "The remaining notes are on the crystal's structure and ground state.", "The gap in r²SCAN+rVV10 is typically 20 to 30% too narrow, by our tests."], "values": {"r²SCAN_gap_without_the_coupling_eV": 1.53, "r²SCAN_gap_with_the_coupling_eV": 1.5, "valence_top_at": "Γ", "conduction_bottom_at": "zone-boundary point k = (0, 1, 0)", "valence_spin_splitting_meV": 0, "valence_spin_splitting_coefficient_α_eV_Å": 0, "conduction_spin_splitting_meV": 0, "conduction_spin_splitting_coefficient_α_eV_Å": 0}, "structure": {"cell": {"a": 4.178, "b": 13.93, "c": 10.431}, "sites": [["Ba", "4c", 0, 0.2577, 0.25], ["Y", "4a", 0, 0, 0], ["Au", "4c", 0, 0.5316, 0.25], ["Se", "8f", 0, 0.3593, 0.5491], ["S", "4c", 0, 0.9264, 0.25]], "relaxed_in": "r²SCAN+rVV10", "starting_structure": "a calculated one from the Open Quantum Materials Database"}, "ground_state": {"method": "r²SCAN+rVV10", "program": "dft", "energy_above_hull_meV_per_atom": 28, "magnetic_order": "none"}, "notes_on_the_results": {"notes": ["Without the coupling, neither edge is a threefold level that lies clear of the other bands, so no split-off energy is given."]}, "run_times": {"this_property": ["r²SCAN single point, 2 runs (12 atoms): 15 s (48 k-points) and 16 s (144 k-points) on 4 vCPUs (AMD EPYC).", "r²SCAN single point with band energies, 2 runs (12 atoms, 48 k-points): 11 s (bands at 8 k-points) and 25 s (bands at 52 k-points) on 4 vCPUs (AMD EPYC).", "r²SCAN+SOC single point with band energies (12 atoms, 48 k-points, with a search for the band edges over many further k-points): 17 s on 16 vCPUs (AMD EPYC).", "Together these used 9.0 vCPU-minutes."]}}